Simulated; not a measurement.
{"step": "ZrHBr3* → ZrBr3* + H*", "face": "D0₂₃-ZrAl₃(110)", "about": "Part of a network of reactions for the thermal atomic layer deposition of ZrAl3 on itself. The slab was cut from the crystal at rev-vdW-DF2's lattice (a = 4.007, c = 17.296 Å), and is 8.6 Å thick, with its lowest 57% of atoms held and Al outermost. In rev-vdW-DF2 it had the lowest surface energy of 26 endings of 5 low-index faces that aren't polar, each in its smallest cell, at chemical potentials midway between those of the film's equilibria with its two neighbouring solids. In rev-vdW-DF2's tests of this slab with Cl, CO and an adatom, a finer k-mesh than the energies' moved an energy of adsorption by up to 0.03 eV (1.9%), a wider cell (where the site was the same) by 0.01 eV (0.7%), and more held layers by 0.05 eV (3.6%), where the percentages are of those energies' mean size. The film is taken to be this form of the crystal, though it may grow in another, or be amorphous.", "method": "Plane-wave PAW DFT in our DFT code. rev-vdW-DF2 made the structures and vibrations, from starts that learned potentials proposed, and r²SCAN+rVV10, optB88-vdW and RPBE are single points on those structures. optB88-vdW is close kin to rev-vdW-DF2, so their agreement shows little, and RPBE has no dispersion, so it binds large fragments too weakly. A star marks what is adsorbed. Each fragment is alone in its cell on a clean face, where a film that grows is crowded and rough. Energies are electronic, with no zero-point energy unless they say so. The slab is Al66Zr18, with its lowest 48 atoms held, in a cell of 1.47 nm² by 25 Å, with a dipole correction. Its k-mesh is 2×2 shifted for structures and 3×3 shifted for energies, which are extrapolated from a Gaussian smearing of 0.2 eV. Each energy had a search for lower electronic states. rev-vdW-DF2's also tested for a magnet, and the other methods have spin only where it found one. Wavenumbers are with the slab held still, so by the reduced mass the stretch of a bond to one of its atoms is too low, by up to about half where that atom is much the lighter. Reactants and products are each at their lowest found, and apart, from runs that aren't among those timed here. Atoms count as bonded within 1.22 times the sum of their covalent radii plus 0.1 Å, and hollows of different stacking aren't told apart.", "search": "The learned potential PET-MAD began 18 scans and 40 guesses with the bonds half made, and refined the lowest, which it also tried at 24 other places. Another learned potential climbed from 32 copies of the lowest tops. DFT tried 4 of the lowest paths, and a lower one may exist. Moves between sites and conformers are taken to be faster than the step. One calculator jumped between all these structures, which is the likely cause of any warning on its trajectory's energy.", "known_errors": ["Against 15 barriers of small molecules on Ru, Rh, Ir and NiAl, derived from measurements (three are those of functionals that match molecular beams, one of them RPBE), the mean absolute error was 0.41 eV (46% of the mean size) in rev-vdW-DF2, 0.50 (55%) in r²SCAN+rVV10, 0.35 (39%) in optB88-vdW and 0.16 (18%) in RPBE. On average rev-vdW-DF2 put the 7 from the gas 0.56 eV (77%) too low, the 5 splittings on the surface 0.29 eV (31%) too low and the 3 recombinations 0.28 eV (22%) too high. In rev-vdW-DF2, 29 differences between them of over 0.2 eV (0.87 on average) were 58% off, and 86% had the right sign. So rev-vdW-DF2 missed our pass mark (0.2 eV and 25%, with differences under 50% off and 85% right in sign). RPBE met it. Trends between faces are barely tested. No measured case had a halogen, a precursor or a large ligand, or was on Mo or a silicide.", "In all 26 whole reactions that were checked against tabulated enthalpies (of metal halides, carbonyls and RuO₄), all four methods put the way from the gaseous precursor to the film too far uphill, by a mean 1.6 to 1.9 eV a molecule (47% to 57% of the mean size). Their spread doesn't show this error, and how it's shared among the steps is unknown.", "A random 162 steps were searched again on PET-MAD alone, about three times as hard and from another seed. In rev-vdW-DF2 its top was over 0.1 eV lower (about 14% of a typical barrier) in 24, and that much higher in 11. Only 10 of the lower ones were converged saddles that lead to the products, and those were at most 0.5 eV lower.", "As a test of the program alone, VASP made r²SCAN+rVV10 single points on the same structures for 1099 steps of smaller fragments without spin. Its barriers differed from our DFT code's by a mean 0.004 eV (0.6% of their mean size), and by at most 0.03."], "outcome": "The top is a saddle that was converged on DFT's forces, with a negative curvature along its mode. DFT relaxations from its two sides gave the structures before and after it. Those could stop at 0.05 eV/Å, so either may be a shelf and no true minimum.", "top_above_the_reactants_eV": {"rev-vdW-DF2": 0.66, "r²SCAN+rVV10": 0.73, "optB88-vdW": 0.68, "RPBE": 0.58, "range": "0.15 eV, 23% of their mean size (0.07 eV without RPBE)"}, "reaction_energy_eV": {"rev-vdW-DF2": 0.52, "r²SCAN+rVV10": 0.59, "optB88-vdW": 0.54, "RPBE": 0.47, "range": "0.12 eV, 23% of their mean size (0.07 eV without RPBE)", "signs": "agree"}, "rates": {"about": "By transition-state theory, at kT/h over the highest in free energy of the top and the two sides, with no tunnelling, diffusion or count of equivalent paths. Where two fragments meet, a constant is per site, and is to be multiplied by both coverages. The adsorbate's atoms vibrate harmonically on a rigid slab, with imaginary modes and those under 50 cm⁻¹ raised to that, which understates the entropy of what is loosely bound.", "°C": [200, 300, 400], "forward": {"rev-vdW-DF2_zero_point_change_to_the_top_eV": -0.05, "rev-vdW-DF2_prefactor_over_the_top_at_300_°C_per_s": "2.1e+13", "log10_rate_constant_per_s": {"rev-vdW-DF2": [6.7, 7.9, 8.8], "r²SCAN+rVV10": [6.0, 7.3, 8.3], "optB88-vdW": [6.6, 7.8, 8.7], "RPBE": [7.6, 8.6, 9.4], "range": [1.6, 1.3, 1.1], "range_without_RPBE": [0.7, 0.6, 0.5]}}, "backward": {"rev-vdW-DF2_zero_point_change_to_the_top_eV": -0.02, "rev-vdW-DF2_prefactor_over_the_top_at_300_°C_per_s": "1.1e+13", "log10_rate_constant_per_s": {"rev-vdW-DF2": [11.6, 11.9, 12.1], "r²SCAN+rVV10": [11.7, 12.0, 12.2], "optB88-vdW": [11.6, 11.9, 12.1], "RPBE": [12.0, 12.2, 12.3], "range": [0.4, 0.3, 0.2], "range_without_RPBE": [0.1, 0.1, 0.1]}}}, "in_rev-vdW-DF2": {"apart": {"ZrHBr3*": "Zr to 4 Al and 1 Zr; Br to 1 Al (×3); H to 1 Al", "ZrBr3*": "Zr to 4 Al and 1 Zr; Br to 1 Al (×3)", "H*": "H to 2 Al"}, "along_the_path": {"before": {"eV_against_the_top_on_the_structures_mesh": -0.09, "parting_Zr1–H5_Å": 2.1, "bonded": "Zr to 5 Al and 1 Zr; Br to 1 Al (×2); H to 1 Al and 1 Zr"}, "top": {"eV_against_the_top_on_the_structures_mesh": 0.0, "parting_Zr1–H5_Å": 2.79, "bonded": "Zr to 5 Al; Br to 1 Al (×2); H to 1 Al and 1 Zr"}, "after": {"eV_against_the_top_on_the_structures_mesh": -0.12, "parting_Zr1–H5_Å": 3.88, "bonded": "Zr to 5 Al; Br to 1 Al (×2); H to 1 Al and 1 Zr"}}, "at_the_top": {"bonds_to_the_slab_Å": {"Zr1–Al(s)": [2.84, 2.92, 2.99, 3.08, 3.11], "Br2–Al(s)": [2.6], "Br3–Al(s)": [2.58], "H5–Al(s)": [1.86], "H5–Zr(s)": [1.99]}, "own_bonds_Å": {"Zr1–Br2": 2.71, "Zr1–Br3": 2.73, "Zr1–Br4": 2.52}, "bader_charge_e": -1.19, "bader_charges_e": {"Zr1": 1.49, "Br2": -0.7, "Br3": -0.69, "Br4": -0.57, "H5": -0.73}, "work_function_eV": {"clean": 4.21, "with_it": 4.66}, "d_band_centre_of_the_bonded_atoms_when_clean_eV": 1.24, "largest_move_of_a_slab_atom_Å": 0.33, "wavenumbers_cm-1": "332i 20 39 39 44 67 77 93 102 113 181 192 250 887 1365", "structure_Å": "Zr1 0.00 0.00 1.40; Br2 -2.52 0.10 2.40; Br3 0.40 -2.36 2.72; Br4 1.22 1.63 2.89; H5 -1.22 -2.31 0.43; Al(s) -0.02 0.03 -1.44; Al(s) 0.59 -2.66 0.17; Al(s) 2.50 -0.54 0.00; Al(s) -0.60 2.56 -0.26; Al(s) -2.60 0.55 -0.16; Zr(s) -1.91 -2.07 -1.42"}}, "run_times": ["a search for a fragment's poses with the learned potential PET-MAD (89 atoms): 512 s on 16 vCPUs (AMD EPYC).", "a search for a step's saddles with the learned potential PET-MAD (89 atoms): 357 s on 16 vCPUs (AMD EPYC).", "rev-vdW-DF2 search for a saddle and its ends in our DFT code, with the learned potential PET-MAD choosing the steps, 2 runs (89 atoms): 490 to 497 s each on 16 vCPUs (AMD EPYC).", "rev-vdW-DF2 relaxation of a slab in our DFT code (84 atoms): 34 s on 16 vCPUs (Intel Xeon).", "rev-vdW-DF2 single point on a slab in our DFT code, with a search for lower electronic states, 3 runs (84 to 89 atoms): 63 to 272 s each on 16 vCPUs (AMD EPYC, Intel Xeon).", "r²SCAN+rVV10 single point on a slab in our DFT code, with a search for lower electronic states, 2 runs (84 to 89 atoms): 99 to 139 s each on 16 vCPUs (AMD EPYC, Intel Xeon).", "optB88-vdW single point on a slab in our DFT code, with a search for lower electronic states, 2 runs (84 to 89 atoms): 28 to 56 s each on 16 vCPUs (AMD EPYC).", "RPBE single point on a slab in our DFT code, with a search for lower electronic states, 2 runs (84 to 89 atoms): 31 to 38 s each on 16 vCPUs (AMD EPYC).", "searches for saddles and their ends with a learned potential, and not DFT (89 atoms): 29 s on one shared H100.", "rev-vdW-DF2 force constants of an adsorbate by finite differences in our DFT code (89 atoms): 294 s on 16 vCPUs (AMD EPYC)."]}